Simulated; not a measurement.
{"material": "amorphous Ca₀.₈Nb₀.₂O₁.₁₁N₀.₁₂ on 4H-SiC", "family": "amorphous insulators on GaN and silicon carbide", "design": {"channel": "4H-SiC", "host": "Ca", "guest": "Nb", "share": 0.2, "nitrogen": 0.1}, "what": "one periodic stack of amorphous Ca₀.₈Nb₀.₂O₁.₁₁N₀.₁₂ and 4H-SiC(0001), with two interfaces", "formula": "Ca36Nb9C120H24N7O60Si120", "method": "Quenched from the melt with the learned potential PET-MAD, and partly relaxed in r²SCAN with the channel's inner planes held. The barriers use this stack's line-up, HSE06 edges for the channel, and dielectric-dependent PBE0 edges for the vibrating glass. The channel is two mirrored halves, whose backs are capped with hydrogen and face each other across a gap.", "check_against_measurements": {"summary": "Barriers for holes were compared with 18 photoemission values from three groups, mostly of simple oxides on GaN. A change of insulator within one group's values was 0.63 eV off, against 1.03 eV for predicting no change, but among the metal oxides alone it was hardly better than predicting no change. Barriers for electrons failed the same check (1.6 eV off, no better than no change), and oxynitrides, the interface's own dipole and the other properties are unchecked.", "properties": {"barrier for holes": {"bar": "missed, with an error in a change of 0.63 eV, where 0.5 was allowed and predicting no change gives 1.03", "least_change_taken_as_resolved": "0.65 eV"}}, "failed": {"barrier for electrons": "an error in a change of 1.63 eV, against a bar of 0.50 and 1.60 for predicting no change"}}, "known_limit": "Against 12 measured cases on GaN and SiC, ten of this method's conduction edges were within about 0.8 eV, as often high as low. MgO's was about 3 eV too low, and that of an oxide of Al and Ti 1.5 eV too high. So a change in the barrier for electrons between insulators was no better than predicting none.", "caveats": ["By our own rule, a cell is partly crystallised if its cations' strongest Bragg peak is over half a perfect crystal's. Glassy ones have 0.15 to 0.4 of it, and some lie between.", "The hybrid's gaps of these glasses can miss those of real films by about 2 eV either way. Silica's is 9.9 eV against a measured 8.9 (Afanas'ev and Stesmans, 2000), and MgO's barriers on GaN are 2.3 eV for holes and 0.1 for electrons, against a measured 1.2 and 2.8 (Supardan and colleagues, 2019)."], "quench_ps": 13.8, "partly_crystallised": false, "strongest_bragg_peak_of_the_cations": 0.226, "barriers_ev": {"electrons": -0.814, "holes": 2.592}, "r2scan_gap_at_one_k_point_ev": 0.891, "largest_force_left_ev_angstrom": 0.178, "structure_from_learned_potential": {"lattice_angstrom": [[9.228, 5.328, 0.0], [-9.228, 5.328, 0.0], [0.0, 0.0, 48.181]], "sites_fractional": [["Si", 0.0002, 0.5027, 0.5696], ["Si", 0.1743, 0.835, 0.5687], ["Si", 0.0021, 0.0024, 0.5699], ["Si", 0.1662, 0.3305, 0.5697], ["Si", 0.3312, 0.6621, 0.5692], ["Si", 0.3345, 0.1626, 0.5684], ["Si", 0.4996, 0.4976, 0.5694], ["Si", 0.6692, 0.8317, 0.5683], ["Si", 0.5016, 0.9984, 0.5687], ["Si", 0.6699, 0.3311, 0.5676], ["Si", 0.8356, 0.667, 0.569], ["Si", 0.8356, 0.1617, 0.5683], ["C", 0.1679, 0.6665, 0.5556], ["C", 0.3373, 0.9996, 0.555], ["C", 0.1684, 0.1656, 0.5561], ["C", 0.333, 0.4971, 0.5561], ["C", 0.5001, 0.8309, 0.5562], ["C", 0.5008, 0.3312, 0.5559], ["C", 0.6673, 0.6641, 0.5558], ["C", 0.8359, 0.9974, 0.555], ["C", 0.6687, 0.163, 0.5556], ["C", 0.8345, 0.5008, 0.5554], ["C", 0.0043, 0.8353, 0.557], ["C", 0.0003, 0.3335, 0.5565], ["Si", 0.1667, 0.6666, 0.5167], ["Si", 0.334, 0.9999, 0.5162], ["Si", 0.1667, 0.1665, 0.5168], ["Si", 0.333, 0.4993, 0.5169], ["Si", 0.4997, 0.8329, 0.5168], ["Si", 0.4998, 0.3331, 0.5167], ["Si", 0.6666, 0.6659, 0.5167], ["Si", 0.8341, 0.9996, 0.5164], ["Si", 0.6669, 0.1657, 0.5164], ["Si", 0.8337, 0.5004, 0.5165], ["Si", 0.0007, 0.8339, 0.5171], ["Si", 0.0002, 0.3337, 0.517], ["C", 0.1667, 0.5, 0.5036], ["C", 0.3333, 0.8333, 0.5036], ["C", 0.1667, 1.0, 0.5036], ["C", 0.3333, 0.3333, 0.5036], ["C", 0.5, 0.6667, 0.5036], ["C", 0.5, 0.1667, 0.5036], ["C", 0.6667, 0.5, 0.5036], ["C", 0.8333, 0.8333, 0.5036], ["C", 0.6667, 1.0, 0.5036], ["C", 0.8333, 0.3333, 0.5036], ["C", 0.0, 0.6667, 0.5036], ["C", 0.0, 0.1667, 0.5036], ["Si", 0.1667, 0.5, 0.4643], ["Si", 0.3333, 0.8333, 0.4643], ["Si", 0.1667, 1.0, 0.4643], ["Si", 0.3333, 0.3333, 0.4643], ["Si", 0.5, 0.6667, 0.4643], ["Si", 0.5, 0.1667, 0.4643], ["Si", 0.6667, 0.5, 0.4643], ["Si", 0.8333, 0.8333, 0.4643], ["Si", 0.6667, 1.0, 0.4643], ["Si", 0.8333, 0.3333, 0.4643], ["Si", 0.0, 0.6667, 0.4643], ["Si", 0.0, 0.1667, 0.4643], ["C", 0.1667, 0.6667, 0.4512], ["C", 0.3333, 0.0, 0.4512], ["C", 0.1667, 0.1667, 0.4512], ["C", 0.3333, 0.5, 0.4512], ["C", 0.5, 0.8333, 0.4512], ["C", 0.5, 0.3333, 0.4512], ["C", 0.6667, 0.6667, 0.4512], ["C", 0.8333, 0.0, 0.4512], ["C", 0.6667, 0.1667, 0.4512], ["C", 0.8333, 0.5, 0.4512], ["C", 0.0, 0.8333, 0.4512], ["C", 0.0, 0.3333, 0.4512], ["Si", 0.1667, 0.6667, 0.412], ["Si", 0.3333, 0.0, 0.412], ["Si", 0.1667, 0.1667, 0.412], ["Si", 0.3333, 0.5, 0.412], ["Si", 0.5, 0.8333, 0.412], ["Si", 0.5, 0.3333, 0.412], ["Si", 0.6667, 0.6667, 0.412], ["Si", 0.8333, 0.0, 0.412], ["Si", 0.6667, 0.1667, 0.412], ["Si", 0.8333, 0.5, 0.412], ["Si", 0.0, 0.8333, 0.412], ["Si", 0.0, 0.3333, 0.412], ["C", 1.0, 0.5, 0.399], ["C", 0.1667, 0.8333, 0.399], ["C", 0.0, 0.0, 0.399], ["C", 0.1667, 0.3333, 0.399], ["C", 0.3333, 0.6667, 0.399], ["C", 0.3333, 0.1667, 0.399], ["C", 0.5, 0.5, 0.399], ["C", 0.6667, 0.8333, 0.399], ["C", 0.5, 1.0, 0.399], ["C", 0.6667, 0.3333, 0.399], ["C", 0.8333, 0.6667, 0.399], ["C", 0.8333, 0.1667, 0.399], ["Si", 1.0, 0.5, 0.3597], ["Si", 0.1667, 0.8333, 0.3597], ["Si", 0.0, 0.0, 0.3597], ["Si", 0.1667, 0.3333, 0.3597], ["Si", 0.3333, 0.6667, 0.3597], ["Si", 0.3333, 0.1667, 0.3597], ["Si", 0.5, 0.5, 0.3597], ["Si", 0.6667, 0.8333, 0.3597], ["Si", 0.5, 1.0, 0.3597], ["Si", 0.6667, 0.3333, 0.3597], ["Si", 0.8333, 0.6667, 0.3597], ["Si", 0.8333, 0.1667, 0.3597], ["C", 0.1667, 0.6667, 0.3467], ["C", 0.3333, 0.0, 0.3467], ["C", 0.1667, 0.1667, 0.3467], ["C", 0.3333, 0.5, 0.3467], ["C", 0.5, 0.8333, 0.3467], ["C", 0.5, 0.3333, 0.3467], ["C", 0.6667, 0.6667, 0.3467], ["C", 0.8333, 0.0, 0.3467], ["C", 0.6667, 0.1667, 0.3467], ["C", 0.8333, 0.5, 0.3467], ["C", 0.0, 0.8333, 0.3467], ["C", 0.0, 0.3333, 0.3467], ["H", 0.1667, 0.6667, 0.3244], ["H", 0.3333, 0.0, 0.3244], ["H", 0.1667, 0.1667, 0.3244], ["H", 0.3333, 0.5, 0.3244], ["H", 0.5, 0.8333, 0.3244], ["H", 0.5, 0.3333, 0.3244], ["H", 0.6667, 0.6667, 0.3244], ["H", 0.8333, 0.0, 0.3244], ["H", 0.6667, 0.1667, 0.3244], ["H", 0.8333, 0.5, 0.3244], ["H", 0.0, 0.8333, 0.3244], ["H", 0.0, 0.3333, 0.3244], ["Si", 0.0004, 0.5049, 0.0002], ["Si", 0.1647, 0.8409, 0.9985], ["Si", 0.9972, 0.9983, 0.0025], ["Si", 0.1605, 0.326, 0.9995], ["Si", 0.331, 0.6712, 0.9972], ["Si", 0.3365, 0.1732, 0.0025], ["Si", 0.4982, 0.5052, 0.9947], ["Si", 0.6668, 0.8359, 0.9973], ["Si", 0.5003, 0.0017, 0.9977], ["Si", 0.6668, 0.3379, 0.9984], ["Si", 0.8326, 0.6637, 0.9982], ["Si", 0.8316, 0.1711, 0.0093], ["C", 0.1671, 0.6736, 0.0121], ["C", 0.3348, 0.0028, 0.0127], ["C", 0.1647, 0.1651, 0.0144], ["C", 0.3278, 0.4999, 0.0108], ["C", 0.5005, 0.8348, 0.0115], ["C", 0.5027, 0.3401, 0.0127], ["C", 0.6673, 0.6701, 0.0112], ["C", 0.8311, 0.002, 0.0135], ["C", 0.6636, 0.169, 0.0131], ["C", 0.8324, 0.4999, 0.0132], ["C", 0.997, 0.8321, 0.0134], ["C", 0.0006, 0.3368, 0.0142], ["Si", 0.1673, 0.6687, 0.0515], ["Si", 0.3334, 0.9995, 0.0519], ["Si", 0.1671, 0.1668, 0.0529], ["Si", 0.3332, 0.5004, 0.0507], ["Si", 0.4995, 0.8324, 0.0511], ["Si", 0.5013, 0.3362, 0.0516], ["Si", 0.6658, 0.6666, 0.0507], ["Si", 0.8323, 0.9986, 0.0532], ["Si", 0.6648, 0.1671, 0.0529], ["Si", 0.8327, 0.5005, 0.0519], ["Si", 0.9997, 0.8323, 0.0522], ["Si", 0.0014, 0.3352, 0.0534], ["C", 0.1667, 0.5, 0.0652], ["C", 0.3333, 0.8333, 0.0652], ["C", 0.1667, 1.0, 0.0652], ["C", 0.3333, 0.3333, 0.0652], ["C", 0.5, 0.6667, 0.0652], ["C", 0.5, 0.1667, 0.0652], ["C", 0.6667, 0.5, 0.0652], ["C", 0.8333, 0.8333, 0.0652], ["C", 0.6667, 1.0, 0.0652], ["C", 0.8333, 0.3333, 0.0652], ["C", 0.0, 0.6667, 0.0652], ["C", 0.0, 0.1667, 0.0652], ["Si", 0.1667, 0.5, 0.1045], ["Si", 0.3333, 0.8333, 0.1045], ["Si", 0.1667, 1.0, 0.1045], ["Si", 0.3333, 0.3333, 0.1045], ["Si", 0.5, 0.6667, 0.1045], ["Si", 0.5, 0.1667, 0.1045], ["Si", 0.6667, 0.5, 0.1045], ["Si", 0.8333, 0.8333, 0.1045], ["Si", 0.6667, 1.0, 0.1045], ["Si", 0.8333, 0.3333, 0.1045], ["Si", 0.0, 0.6667, 0.1045], ["Si", 0.0, 0.1667, 0.1045], ["C", 0.1667, 0.6667, 0.1176], ["C", 0.3333, 0.0, 0.1176], ["C", 0.1667, 0.1667, 0.1176], ["C", 0.3333, 0.5, 0.1176], ["C", 0.5, 0.8333, 0.1176], ["C", 0.5, 0.3333, 0.1176], ["C", 0.6667, 0.6667, 0.1176], ["C", 0.8333, 0.0, 0.1176], ["C", 0.6667, 0.1667, 0.1176], ["C", 0.8333, 0.5, 0.1176], ["C", 0.0, 0.8333, 0.1176], ["C", 0.0, 0.3333, 0.1176], ["Si", 0.1667, 0.6667, 0.1568], ["Si", 0.3333, 0.0, 0.1568], ["Si", 0.1667, 0.1667, 0.1568], ["Si", 0.3333, 0.5, 0.1568], ["Si", 0.5, 0.8333, 0.1568], ["Si", 0.5, 0.3333, 0.1568], ["Si", 0.6667, 0.6667, 0.1568], ["Si", 0.8333, 0.0, 0.1568], ["Si", 0.6667, 0.1667, 0.1568], ["Si", 0.8333, 0.5, 0.1568], ["Si", 0.0, 0.8333, 0.1568], ["Si", 0.0, 0.3333, 0.1568], ["C", 1.0, 0.5, 0.1697], ["C", 0.1667, 0.8333, 0.1697], ["C", 0.0, 0.0, 0.1697], ["C", 0.1667, 0.3333, 0.1697], ["C", 0.3333, 0.6667, 0.1697], ["C", 0.3333, 0.1667, 0.1697], ["C", 0.5, 0.5, 0.1697], ["C", 0.6667, 0.8333, 0.1697], ["C", 0.5, 1.0, 0.1697], ["C", 0.6667, 0.3333, 0.1697], ["C", 0.8333, 0.6667, 0.1697], ["C", 0.8333, 0.1667, 0.1697], ["Si", 1.0, 0.5, 0.209], ["Si", 0.1667, 0.8333, 0.209], ["Si", 0.0, 0.0, 0.209], ["Si", 0.1667, 0.3333, 0.209], ["Si", 0.3333, 0.6667, 0.209], ["Si", 0.3333, 0.1667, 0.209], ["Si", 0.5, 0.5, 0.209], ["Si", 0.6667, 0.8333, 0.209], ["Si", 0.5, 1.0, 0.209], ["Si", 0.6667, 0.3333, 0.209], ["Si", 0.8333, 0.6667, 0.209], ["Si", 0.8333, 0.1667, 0.209], ["C", 0.1667, 0.6667, 0.2221], ["C", 0.3333, 0.0, 0.2221], ["C", 0.1667, 0.1667, 0.2221], ["C", 0.3333, 0.5, 0.2221], ["C", 0.5, 0.8333, 0.2221], ["C", 0.5, 0.3333, 0.2221], ["C", 0.6667, 0.6667, 0.2221], ["C", 0.8333, 0.0, 0.2221], ["C", 0.6667, 0.1667, 0.2221], ["C", 0.8333, 0.5, 0.2221], ["C", 0.0, 0.8333, 0.2221], ["C", 0.0, 0.3333, 0.2221], ["H", 0.1667, 0.6667, 0.2443], ["H", 0.3333, 0.0, 0.2443], ["H", 0.1667, 0.1667, 0.2443], ["H", 0.3333, 0.5, 0.2443], ["H", 0.5, 0.8333, 0.2443], ["H", 0.5, 0.3333, 0.2443], ["H", 0.6667, 0.6667, 0.2443], ["H", 0.8333, 0.0, 0.2443], ["H", 0.6667, 0.1667, 0.2443], ["H", 0.8333, 0.5, 0.2443], ["H", 0.0, 0.8333, 0.2443], ["H", 0.0, 0.3333, 0.2443], ["Ca", 0.1609, 0.4708, 0.941], ["Ca", 0.0291, 0.6845, 0.8551], ["O", 0.6783, 0.3267, 0.601], ["O", 0.9232, 0.0315, 0.6615], ["Ca", 0.503, 0.6906, 0.9349], ["O", 0.4974, 0.4901, 0.6034], ["O", 0.8011, 0.1385, 0.7825], ["O", 0.3168, 0.1785, 0.7064], ["Ca", 0.8297, 0.7997, 0.9364], ["Ca", 0.1531, 0.502, 0.6316], ["Ca", 0.9982, 0.2973, 0.8786], ["O", 0.0688, 0.3224, 0.7324], ["Nb", 0.6419, 0.6245, 0.6799], ["Ca", 0.8553, 0.93, 0.762], ["Ca", 0.8231, 0.2755, 0.7413], ["O", 0.984, 0.995, 0.9685], ["N", 0.6698, 0.594, 0.7159], ["O", 0.4495, 0.8299, 0.8984], ["Ca", 0.5434, 0.2414, 0.694], ["O", 0.1477, 0.7702, 0.8107], ["O", 0.9966, 0.0143, 0.6043], ["O", 0.6897, 0.86, 0.9634], ["O", 0.6792, 0.7561, 0.8961], ["O", 0.1772, 0.2397, 0.8683], ["Ca", 0.7275, 0.9984, 0.6909], ["O", 0.5093, 0.0119, 0.9648], ["O", 0.3782, 0.7603, 0.8434], ["O", 0.1462, 0.6971, 0.8992], ["Nb", 0.168, 0.0396, 0.9472], ["O", 0.3275, 0.6851, 0.9632], ["Nb", 0.1567, 0.0734, 0.887], ["O", 0.403, 0.3876, 0.7564], ["Ca", 0.0611, 0.7758, 0.7614], ["Nb", 0.8767, 0.121, 0.8162], ["O", 0.7616, 0.6986, 0.7725], ["O", 0.4806, 0.1878, 0.6474], ["O", 0.4984, 0.9989, 0.6036], ["N", 0.4949, 0.5123, 0.9602], ["O", 0.8542, 0.9382, 0.8129], ["Ca", 0.3066, 0.3854, 0.7055], ["O", 0.7548, 0.2244, 0.6949], ["Ca", 0.8483, 0.469, 0.9361], ["Ca", 0.1114, 0.0134, 0.6888], ["Ca", 0.6703, 0.6968, 0.8136], ["O", 0.0801, 0.5919, 0.671], ["O", 0.33, 0.1438, 0.6025], ["O", 0.3076, 0.8184, 0.7665], ["Ca", 0.6932, 0.1848, 0.6304], ["O", 0.5099, 0.5585, 0.8482], ["O", 0.814, 0.6518, 0.6614], ["Nb", 0.0019, 0.1816, 0.6303], ["Ca", 0.0811, 0.9529, 0.8167], ["O", 0.0068, 0.4962, 0.9672], ["N", 0.1509, 0.3127, 0.6054], ["Ca", 0.6157, 0.891, 0.8677], ["O", 0.1987, 0.8493, 0.6028], ["O", 0.3386, 0.6192, 0.7156], ["O", 0.075, 0.2385, 0.8144], ["Ca", 0.0021, 0.355, 0.6866], ["Nb", 0.6627, 0.5947, 0.8749], ["Ca", 0.4992, 0.3328, 0.9369], ["Ca", 0.5289, 0.6724, 0.745], ["O", 0.3273, 0.1842, 0.9685], ["O", 0.9384, 0.317, 0.9191], ["O", 0.1636, 0.3033, 0.6618], ["O", 0.1193, 0.9298, 0.8601], ["O", 0.9247, 0.294, 0.6442], ["Nb", 0.3133, 0.7364, 0.8037], ["Ca", 0.346, 0.8876, 0.9342], ["O", 0.4997, 0.443, 0.6675], ["N", 0.2967, 0.0901, 0.914], ["O", 0.58, 0.2098, 0.7468], ["O", 0.8395, 0.672, 0.6032], ["O", 0.6244, 0.7846, 0.6671], ["Nb", 0.2794, 0.6654, 0.8815], ["Ca", 0.5586, 0.9881, 0.7633], ["O", 0.518, 0.8045, 0.7941], ["N", 0.809, 0.6666, 0.8493], ["O", 0.415, 0.9109, 0.656], ["Ca", 0.5003, 0.8023, 0.6282], ["O", 0.0041, 0.5218, 0.603], ["Ca", 0.9213, 0.6195, 0.7021], ["O", 0.3236, 0.6528, 0.6029], ["Ca", 0.0232, 0.6962, 0.6322], ["O", 0.8469, 0.6556, 0.965], ["N", 0.1636, 0.878, 0.9629], ["O", 0.8361, 0.1438, 0.6022], ["Ca", 0.1706, 0.2834, 0.7701], ["O", 0.9286, 0.5236, 0.7441], ["Ca", 0.8965, 0.1314, 0.9459], ["Ca", 0.2734, 0.4309, 0.8387], ["O", 0.3035, 0.5322, 0.9013], ["O", 0.6811, 0.9224, 0.7347], ["Ca", 0.8313, 0.8427, 0.6313], ["O", 0.6738, 0.8323, 0.6018], ["O", 0.1292, 0.5177, 0.8561], ["O", 0.1069, 0.8266, 0.7154], ["O", 0.6823, 0.4762, 0.9021], ["Ca", 0.1628, 0.5568, 0.7467], ["Ca", 0.3428, 0.1419, 0.7496], ["Ca", 0.3404, 0.3142, 0.6325], ["O", 0.6687, 0.3318, 0.965], ["Ca", 0.2721, 0.7732, 0.6923], ["O", 0.1076, 0.0276, 0.7708], ["Ca", 0.663, 0.4668, 0.7561], ["Ca", 0.6672, 0.481, 0.6263], ["N", 0.0144, 0.0211, 0.9147], ["Nb", 0.3421, 0.005, 0.6311], ["O", 0.1193, 0.2871, 0.9669], ["O", 0.7963, 0.1229, 0.8504], ["O", 0.238, 0.5442, 0.7928], ["O", 0.1709, 0.936, 0.6515]]}, "structure_after_r2scan": {"lattice_angstrom": [[9.228, 5.328, 0.0], [-9.228, 5.328, 0.0], [0.0, 0.0, 48.181]], "sites_fractional": [["Si", 0.9994, 0.5026, 0.5695], ["Si", 0.1736, 0.8351, 0.5686], ["Si", 0.0003, 0.0009, 0.5696], ["Si", 0.1654, 0.3299, 0.5697], ["Si", 0.3301, 0.6616, 0.5692], ["Si", 0.3332, 0.1628, 0.5684], ["Si", 0.4993, 0.4977, 0.5699], ["Si", 0.6679, 0.8317, 0.5682], ["Si", 0.5003, 0.9987, 0.5684], ["Si", 0.6695, 0.3312, 0.568], ["Si", 0.834, 0.666, 0.5691], ["Si", 0.8346, 0.1615, 0.568], ["C", 0.1673, 0.6664, 0.5557], ["C", 0.3362, 0.0001, 0.5551], ["C", 0.1672, 0.1649, 0.5562], ["C", 0.3326, 0.4967, 0.5564], ["C", 0.4989, 0.8309, 0.5564], ["C", 0.5002, 0.3311, 0.5563], ["C", 0.6664, 0.6641, 0.5561], ["C", 0.8347, 0.9972, 0.555], ["C", 0.668, 0.1634, 0.5558], ["C", 0.8335, 0.5003, 0.5555], ["C", 0.0031, 0.8342, 0.5572], ["C", 0.9998, 0.3334, 0.5567], ["Si", 0.1667, 0.6666, 0.5166], ["Si", 0.3339, 0.9999, 0.5162], ["Si", 0.1665, 0.1664, 0.5168], ["Si", 0.333, 0.4991, 0.517], ["Si", 0.4994, 0.8327, 0.5168], ["Si", 0.4998, 0.3331, 0.5168], ["Si", 0.6664, 0.6657, 0.5168], ["Si", 0.8338, 0.9994, 0.5163], ["Si", 0.6668, 0.1657, 0.5164], ["Si", 0.8335, 0.5003, 0.5166], ["Si", 0.0005, 0.8336, 0.5171], ["Si", 0.0001, 0.3337, 0.517], ["C", 0.1667, 0.5, 0.5036], ["C", 0.3333, 0.8333, 0.5036], ["C", 0.1667, 1.0, 0.5036], ["C", 0.3333, 0.3333, 0.5036], ["C", 0.5, 0.6667, 0.5036], ["C", 0.5, 0.1667, 0.5036], ["C", 0.6667, 0.5, 0.5036], ["C", 0.8333, 0.8333, 0.5036], ["C", 0.6667, 1.0, 0.5036], ["C", 0.8333, 0.3333, 0.5036], ["C", 0.0, 0.6667, 0.5036], ["C", 0.0, 0.1667, 0.5036], ["Si", 0.1667, 0.5, 0.4643], ["Si", 0.3333, 0.8333, 0.4643], ["Si", 0.1667, 1.0, 0.4643], ["Si", 0.3333, 0.3333, 0.4643], ["Si", 0.5, 0.6667, 0.4643], ["Si", 0.5, 0.1667, 0.4643], ["Si", 0.6667, 0.5, 0.4643], ["Si", 0.8333, 0.8333, 0.4643], ["Si", 0.6667, 1.0, 0.4643], ["Si", 0.8333, 0.3333, 0.4643], ["Si", 0.0, 0.6667, 0.4643], ["Si", 0.0, 0.1667, 0.4643], ["C", 0.1667, 0.6667, 0.4512], ["C", 0.3333, 0.0, 0.4512], ["C", 0.1667, 0.1667, 0.4512], ["C", 0.3333, 0.5, 0.4512], ["C", 0.5, 0.8333, 0.4512], ["C", 0.5, 0.3333, 0.4512], ["C", 0.6667, 0.6667, 0.4512], ["C", 0.8333, 0.0, 0.4512], ["C", 0.6667, 0.1667, 0.4512], ["C", 0.8333, 0.5, 0.4512], ["C", 0.0, 0.8333, 0.4512], ["C", 0.0, 0.3333, 0.4512], ["Si", 0.1667, 0.6667, 0.412], ["Si", 0.3333, 0.0, 0.412], ["Si", 0.1667, 0.1667, 0.412], ["Si", 0.3333, 0.5, 0.412], ["Si", 0.5, 0.8333, 0.412], ["Si", 0.5, 0.3333, 0.412], ["Si", 0.6667, 0.6667, 0.412], ["Si", 0.8333, 0.0, 0.412], ["Si", 0.6667, 0.1667, 0.412], ["Si", 0.8333, 0.5, 0.412], ["Si", 0.0, 0.8333, 0.412], ["Si", 0.0, 0.3333, 0.412], ["C", 1.0, 0.5, 0.399], ["C", 0.1667, 0.8333, 0.399], ["C", 0.0, 0.0, 0.399], ["C", 0.1667, 0.3333, 0.399], ["C", 0.3333, 0.6667, 0.399], ["C", 0.3333, 0.1667, 0.399], ["C", 0.5, 0.5, 0.399], ["C", 0.6667, 0.8333, 0.399], ["C", 0.5, 1.0, 0.399], ["C", 0.6667, 0.3333, 0.399], ["C", 0.8333, 0.6667, 0.399], ["C", 0.8333, 0.1667, 0.399], ["Si", 1.0, 0.5, 0.3597], ["Si", 0.1667, 0.8333, 0.3597], ["Si", 0.0, 0.0, 0.3597], ["Si", 0.1667, 0.3333, 0.3597], ["Si", 0.3333, 0.6667, 0.3597], ["Si", 0.3333, 0.1667, 0.3597], ["Si", 0.5, 0.5, 0.3597], ["Si", 0.6667, 0.8333, 0.3597], ["Si", 0.5, 1.0, 0.3597], ["Si", 0.6667, 0.3333, 0.3597], ["Si", 0.8333, 0.6667, 0.3597], ["Si", 0.8333, 0.1667, 0.3597], ["C", 0.1667, 0.6667, 0.3467], ["C", 0.3333, 0.0, 0.3467], ["C", 0.1667, 0.1667, 0.3467], ["C", 0.3333, 0.5, 0.3467], ["C", 0.5, 0.8333, 0.3467], ["C", 0.5, 0.3333, 0.3467], ["C", 0.6667, 0.6667, 0.3467], ["C", 0.8333, 0.0, 0.3467], ["C", 0.6667, 0.1667, 0.3467], ["C", 0.8333, 0.5, 0.3467], ["C", 0.0, 0.8333, 0.3467], ["C", 0.0, 0.3333, 0.3467], ["H", 0.1667, 0.6667, 0.3244], ["H", 0.3333, 0.0, 0.3244], ["H", 0.1667, 0.1667, 0.3244], ["H", 0.3333, 0.5, 0.3244], ["H", 0.5, 0.8333, 0.3244], ["H", 0.5, 0.3333, 0.3244], ["H", 0.6667, 0.6667, 0.3244], ["H", 0.8333, 0.0, 0.3244], ["H", 0.6667, 0.1667, 0.3244], ["H", 0.8333, 0.5, 0.3244], ["H", 0.0, 0.8333, 0.3244], ["H", 0.0, 0.3333, 0.3244], ["Si", 1.0, 0.5035, 0.0004], ["Si", 0.1644, 0.8399, 0.9988], ["Si", 0.9977, 0.9977, 0.0025], ["Si", 0.1604, 0.3251, 0.9995], ["Si", 0.3304, 0.6698, 0.9975], ["Si", 0.3357, 0.1716, 0.0023], ["Si", 0.4983, 0.5042, 0.9948], ["Si", 0.6661, 0.8348, 0.9976], ["Si", 0.5, 0.0004, 0.998], ["Si", 0.6665, 0.3362, 0.9987], ["Si", 0.8328, 0.6627, 0.9985], ["Si", 0.8315, 0.1705, 0.0096], ["C", 0.1668, 0.6724, 0.012], ["C", 0.3346, 0.0021, 0.0127], ["C", 0.1649, 0.1645, 0.0143], ["C", 0.3281, 0.4991, 0.0106], ["C", 0.4998, 0.8335, 0.0115], ["C", 0.5019, 0.3387, 0.0124], ["C", 0.6671, 0.669, 0.0111], ["C", 0.831, 0.0013, 0.0133], ["C", 0.6633, 0.1677, 0.013], ["C", 0.8322, 0.4989, 0.0132], ["C", 0.9966, 0.8313, 0.0134], ["C", 0.0005, 0.3359, 0.0142], ["Si", 0.167, 0.6687, 0.0515], ["Si", 0.3333, 0.9993, 0.0518], ["Si", 0.1671, 0.1666, 0.0528], ["Si", 0.333, 0.5, 0.0507], ["Si", 0.4992, 0.832, 0.0511], ["Si", 0.5011, 0.3358, 0.0515], ["Si", 0.6657, 0.6663, 0.0508], ["Si", 0.8323, 0.9988, 0.0533], ["Si", 0.6648, 0.1668, 0.053], ["Si", 0.8326, 0.5002, 0.0519], ["Si", 0.9998, 0.8323, 0.0522], ["Si", 0.0011, 0.3348, 0.0534], ["C", 0.1667, 0.5, 0.0652], ["C", 0.3333, 0.8333, 0.0652], ["C", 0.1667, 1.0, 0.0652], ["C", 0.3333, 0.3333, 0.0652], ["C", 0.5, 0.6667, 0.0652], ["C", 0.5, 0.1667, 0.0652], ["C", 0.6667, 0.5, 0.0652], ["C", 0.8333, 0.8333, 0.0652], ["C", 0.6667, 1.0, 0.0652], ["C", 0.8333, 0.3333, 0.0652], ["C", 0.0, 0.6667, 0.0652], ["C", 0.0, 0.1667, 0.0652], ["Si", 0.1667, 0.5, 0.1045], ["Si", 0.3333, 0.8333, 0.1045], ["Si", 0.1667, 1.0, 0.1045], ["Si", 0.3333, 0.3333, 0.1045], ["Si", 0.5, 0.6667, 0.1045], ["Si", 0.5, 0.1667, 0.1045], ["Si", 0.6667, 0.5, 0.1045], ["Si", 0.8333, 0.8333, 0.1045], ["Si", 0.6667, 1.0, 0.1045], ["Si", 0.8333, 0.3333, 0.1045], ["Si", 0.0, 0.6667, 0.1045], ["Si", 0.0, 0.1667, 0.1045], ["C", 0.1667, 0.6667, 0.1176], ["C", 0.3333, 0.0, 0.1176], ["C", 0.1667, 0.1667, 0.1176], ["C", 0.3333, 0.5, 0.1176], ["C", 0.5, 0.8333, 0.1176], ["C", 0.5, 0.3333, 0.1176], ["C", 0.6667, 0.6667, 0.1176], ["C", 0.8333, 0.0, 0.1176], ["C", 0.6667, 0.1667, 0.1176], ["C", 0.8333, 0.5, 0.1176], ["C", 0.0, 0.8333, 0.1176], ["C", 0.0, 0.3333, 0.1176], ["Si", 0.1667, 0.6667, 0.1568], ["Si", 0.3333, 0.0, 0.1568], ["Si", 0.1667, 0.1667, 0.1568], ["Si", 0.3333, 0.5, 0.1568], ["Si", 0.5, 0.8333, 0.1568], ["Si", 0.5, 0.3333, 0.1568], ["Si", 0.6667, 0.6667, 0.1568], ["Si", 0.8333, 0.0, 0.1568], ["Si", 0.6667, 0.1667, 0.1568], ["Si", 0.8333, 0.5, 0.1568], ["Si", 0.0, 0.8333, 0.1568], ["Si", 0.0, 0.3333, 0.1568], ["C", 1.0, 0.5, 0.1697], ["C", 0.1667, 0.8333, 0.1697], ["C", 0.0, 0.0, 0.1697], ["C", 0.1667, 0.3333, 0.1697], ["C", 0.3333, 0.6667, 0.1697], ["C", 0.3333, 0.1667, 0.1697], ["C", 0.5, 0.5, 0.1697], ["C", 0.6667, 0.8333, 0.1697], ["C", 0.5, 1.0, 0.1697], ["C", 0.6667, 0.3333, 0.1697], ["C", 0.8333, 0.6667, 0.1697], ["C", 0.8333, 0.1667, 0.1697], ["Si", 1.0, 0.5, 0.209], ["Si", 0.1667, 0.8333, 0.209], ["Si", 0.0, 0.0, 0.209], ["Si", 0.1667, 0.3333, 0.209], ["Si", 0.3333, 0.6667, 0.209], ["Si", 0.3333, 0.1667, 0.209], ["Si", 0.5, 0.5, 0.209], ["Si", 0.6667, 0.8333, 0.209], ["Si", 0.5, 1.0, 0.209], ["Si", 0.6667, 0.3333, 0.209], ["Si", 0.8333, 0.6667, 0.209], ["Si", 0.8333, 0.1667, 0.209], ["C", 0.1667, 0.6667, 0.2221], ["C", 0.3333, 0.0, 0.2221], ["C", 0.1667, 0.1667, 0.2221], ["C", 0.3333, 0.5, 0.2221], ["C", 0.5, 0.8333, 0.2221], ["C", 0.5, 0.3333, 0.2221], ["C", 0.6667, 0.6667, 0.2221], ["C", 0.8333, 0.0, 0.2221], ["C", 0.6667, 0.1667, 0.2221], ["C", 0.8333, 0.5, 0.2221], ["C", 0.0, 0.8333, 0.2221], ["C", 0.0, 0.3333, 0.2221], ["H", 0.1667, 0.6667, 0.2443], ["H", 0.3333, 0.0, 0.2443], ["H", 0.1667, 0.1667, 0.2443], ["H", 0.3333, 0.5, 0.2443], ["H", 0.5, 0.8333, 0.2443], ["H", 0.5, 0.3333, 0.2443], ["H", 0.6667, 0.6667, 0.2443], ["H", 0.8333, 0.0, 0.2443], ["H", 0.6667, 0.1667, 0.2443], ["H", 0.8333, 0.5, 0.2443], ["H", 0.0, 0.8333, 0.2443], ["H", 0.0, 0.3333, 0.2443], ["Ca", 0.1586, 0.4691, 0.9409], ["Ca", 0.0201, 0.6685, 0.8582], ["O", 0.678, 0.3269, 0.6015], ["O", 0.9184, 0.0294, 0.6614], ["Ca", 0.5009, 0.6866, 0.9358], ["O", 0.4976, 0.4904, 0.604], ["O", 0.7715, 0.1512, 0.7852], ["O", 0.3068, 0.1751, 0.7076], ["Ca", 0.8239, 0.794, 0.9371], ["Ca", 0.1505, 0.4998, 0.6313], ["Ca", 0.99, 0.2858, 0.8791], ["O", 0.0571, 0.3169, 0.7322], ["Nb", 0.6415, 0.6311, 0.6818], ["Ca", 0.8463, 0.9145, 0.7611], ["Ca", 0.8057, 0.2607, 0.7404], ["O", 0.9845, 0.9932, 0.9683], ["N", 0.6891, 0.6425, 0.7186], ["O", 0.4467, 0.8289, 0.8979], ["Ca", 0.5277, 0.2244, 0.6938], ["O", 0.1375, 0.7458, 0.8124], ["O", 0.9939, 0.0116, 0.6043], ["O", 0.6878, 0.8578, 0.9635], ["O", 0.6696, 0.7463, 0.8949], ["O", 0.1693, 0.231, 0.8692], ["Ca", 0.7146, 0.9918, 0.6907], ["O", 0.5093, 0.0099, 0.9649], ["O", 0.3812, 0.7445, 0.8425], ["O", 0.1453, 0.6872, 0.9001], ["Nb", 0.1664, 0.0351, 0.9468], ["O", 0.3264, 0.6817, 0.9633], ["Nb", 0.1485, 0.0612, 0.8865], ["O", 0.3952, 0.4022, 0.7553], ["Ca", 0.0653, 0.7893, 0.7615], ["Nb", 0.8567, 0.1216, 0.8162], ["O", 0.8136, 0.7065, 0.7787], ["O", 0.4773, 0.196, 0.6469], ["O", 0.4962, 0.0007, 0.6036], ["N", 0.497, 0.5104, 0.9601], ["O", 0.8193, 0.9338, 0.8112], ["Ca", 0.2951, 0.3806, 0.7052], ["O", 0.7444, 0.2174, 0.6935], ["Ca", 0.8486, 0.4678, 0.9369], ["Ca", 0.1064, 0.0115, 0.6886], ["Ca", 0.6501, 0.6825, 0.8121], ["O", 0.0774, 0.5915, 0.6702], ["O", 0.3267, 0.1446, 0.6028], ["O", 0.2957, 0.8041, 0.7675], ["Ca", 0.6912, 0.1834, 0.6308], ["O", 0.5057, 0.5285, 0.8473], ["O", 0.8076, 0.6503, 0.6621], ["Nb", 0.9978, 0.1787, 0.6292], ["Ca", 0.0057, 0.8807, 0.8184], ["O", 0.0067, 0.4933, 0.9675], ["N", 0.1512, 0.3109, 0.6058], ["Ca", 0.6167, 0.8927, 0.8684], ["O", 0.1995, 0.8517, 0.6029], ["O", 0.3244, 0.618, 0.7144], ["O", 0.054, 0.2374, 0.8146], ["Ca", 0.9937, 0.3503, 0.6859], ["Nb", 0.6641, 0.5921, 0.8735], ["Ca", 0.4991, 0.3297, 0.9374], ["Ca", 0.4982, 0.6691, 0.7451], ["O", 0.3247, 0.1812, 0.9681], ["O", 0.9353, 0.3125, 0.9196], ["O", 0.1612, 0.301, 0.6624], ["O", 0.108, 0.9159, 0.8595], ["O", 0.9237, 0.294, 0.6436], ["Nb", 0.2961, 0.7131, 0.8037], ["Ca", 0.3455, 0.883, 0.9349], ["O", 0.4977, 0.4419, 0.6726], ["N", 0.2919, 0.0817, 0.9132], ["O", 0.5692, 0.2092, 0.7457], ["O", 0.8361, 0.6695, 0.6035], ["O", 0.6176, 0.7806, 0.666], ["Nb", 0.2807, 0.66, 0.8816], ["Ca", 0.5452, 0.9835, 0.7653], ["O", 0.501, 0.7741, 0.7907], ["N", 0.8102, 0.6765, 0.8476], ["O", 0.4319, 0.9293, 0.6567], ["Ca", 0.4975, 0.8052, 0.6275], ["O", 0.0033, 0.5218, 0.603], ["Ca", 0.9243, 0.6226, 0.7004], ["O", 0.3211, 0.6521, 0.6031], ["Ca", 0.0225, 0.6968, 0.6311], ["O", 0.8466, 0.6533, 0.9652], ["N", 0.1636, 0.8763, 0.9629], ["O", 0.835, 0.1439, 0.6022], ["Ca", 0.1574, 0.2852, 0.7711], ["O", 0.9105, 0.5114, 0.7408], ["Ca", 0.8965, 0.1291, 0.9469], ["Ca", 0.2649, 0.4146, 0.84], ["O", 0.3082, 0.5299, 0.9014], ["O", 0.6742, 0.9337, 0.7358], ["Ca", 0.8251, 0.8389, 0.6308], ["O", 0.6713, 0.8337, 0.6019], ["O", 0.1267, 0.5101, 0.8568], ["O", 0.1065, 0.8245, 0.715], ["O", 0.6959, 0.4801, 0.9], ["Ca", 0.1448, 0.5523, 0.7451], ["Ca", 0.3418, 0.1617, 0.7513], ["Ca", 0.3413, 0.318, 0.6334], ["O", 0.6683, 0.3299, 0.9651], ["Ca", 0.2693, 0.7788, 0.6902], ["O", 0.096, 0.0233, 0.7707], ["Ca", 0.6891, 0.4899, 0.7549], ["Ca", 0.665, 0.4784, 0.6271], ["N", 0.0069, 0.0117, 0.9141], ["Nb", 0.344, 0.0096, 0.6304], ["O", 0.1193, 0.2868, 0.9667], ["O", 0.7857, 0.1221, 0.8514], ["O", 0.2163, 0.524, 0.7912], ["O", 0.1768, 0.9313, 0.6529]]}, "definitions": "The barrier for holes is the channel's valence edge less the insulator's, and that for electrons is the insulator's conduction edge less the channel's. By our own rule, the glass's valence edge passes over one filled level for every 20 anions, which in oxides usually puts it 0.2 to 0.7 eV under the highest, and with nitrogen can put it further. Its conduction edge passes over up to as many empty levels that are spread over fewer than ten atoms.", "run_times": ["r²SCAN and HSE06 on the channel's crystal (8 atoms): 8 s on 16 vCPUs (Intel Xeon).", "melt, quench and vibrations of the glass with PET-MAD, 6 runs (112 atoms): 1,343 to 2,165 s each on 4 vCPUs (AMD EPYC, Intel Xeon).", "r²SCAN relaxation of the glass in the DFT code, 6 runs (112 atoms): 249 to 1,914 s each on 16 vCPUs (AMD EPYC, Intel Xeon).", "levels of the glass in the DFT code, once with HSE06 and twice with dielectric-dependent PBE0, 6 runs (112 atoms): 320 to 601 s each on 16 vCPUs (AMD EPYC, Intel Xeon).", "melt and quench of the insulator on the channel with PET-MAD, 10 runs (280 atoms): 1,275 to 2,240 s each on 16 vCPUs (AMD EPYC).", "r²SCAN relaxation of the stack in the DFT code, 10 runs (376 atoms): 302 to 714 s each on 16 vCPUs (AMD EPYC, Intel Xeon)."]}